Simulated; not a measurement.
{"material": "Pnma Co₂Si(001) on Pnma TiSi(110)", "family": "joints between two conductors", "design": {"substrate": "TiSi", "film": "Co2Si", "fit": 1}, "method": "One abrupt interface between two stoichiometric slabs in vacuum, at 0 K, with the film strained to the substrate. Indices are on the axes of each space group's standard setting. Each crystal was relaxed beforehand in r²SCAN+rVV10 in VASP. The learned potential PET-MAD ranked its faces and endings, and with D3 chose the arrangement, and but for magnetic metals and some other magnets set the film's thinning and inner displacements and each slab's far face, which DFT holds as they are. r²SCAN+rVV10 in our DFT code (PAW, 480 eV, dipole correction) relaxed up to 6 Å on each side of the interface, and the same atoms of each slab alone, for up to three pairs of endings. The values are those of the pair with the highest work of separation less the cost of its two cuts, which is the potential's less what the bare slabs gain in DFT.", "check_against_measurements": {"summary": "The works were compared with published values for 30 pairs. The 6 pairs of solid elements, whose values rest on estimated surface energies, were 0.27 J/m² off (root mean square), but the 24 of a metal on a carbide, nitride or boride, mostly measured as liquid drops and then raised by 28% (the median by which the solid metals' calculated surface energies exceed their liquids' measured surface tensions), were 1.3 J/m² too high on average, and their differences hardly beat predicting none (1.15 against 1.26 J/m²). The work functions of 41 faces, nearly all of elements, were 0.31 eV off, and 0.11 eV too low on average. Works between other compounds, and the distance, are unchecked. About a fifth of the library was added after this comparison: most of its magnets, ordered alloys and semimetals, every crystal of over 24 atoms, and those with Pr, Nd or a noble gas.", "properties": {"work of separation": {"bar": "missed, with an error in a change of 1.18 J/m², against a bar of 0.45 and 1.44 for predicting no change", "least_change_taken_as_resolved": "1.45 J/m²"}, "contact potential": {"bar": "missed, with an error in a change of 0.41 eV, against a bar of 0.30 and 0.82 for predicting no change", "least_change_taken_as_resolved": "0.45 eV"}}}, "warnings": ["Co₂Si is taken to have no magnetic order, and so has no spin here, whether or not r²SCAN would give it a moment.", "Nothing tests how far the two crystals would react in time, or whether this interface could be grown. Other faces, endings or oxygen contents can give very different values."], "caution": "Some of these results are doubtful; see the notes after them.", "substrate": {"formula": "TiSi", "space_group": "Pnma", "lattice_lengths_A": [6.5, 3.627, 4.988], "face": "(110)", "cells_in_the_ending": 1, "outer_planes_before_relaxing": "Si, Ti at 0.4 Å, Ti at 0.9 Å, Si₂ at 1.4 Å (the cut goes through a plane of Si₂, and leaves it partly filled, with Si)", "on_the_relaxed_bare_face": "each element's outermost atom lies at a depth of 0.0 Å for Si and 0.6 Å for Ti", "bare_work_function_eV": 4.37}, "film": {"formula": "Co2Si", "space_group": "Pnma", "lattice_lengths_A": [4.798, 3.659, 6.982], "face": "(001)", "cells_in_the_ending": 1, "outer_planes_before_relaxing": "CoSi, Co at 1.1 Å, Co at 1.5 Å, CoSi at 2.4 Å", "on_the_relaxed_bare_face": "each element's outermost atom lies at a depth of 0.0 Å for Co and 0.2 Å for Si", "note": "The lattice lengths are the unstrained crystal's, and the bare levels the strained film's.", "bare_work_function_eV": 4.82}, "fit": "2 cells of Co₂Si(001) on 1 of TiSi(110), with [100] along [001], in 37.1 Å² and 80 atoms; the film is strained by +4.0% and +1.7% in the plane and −1.7% along its normal", "values": {"work_of_separation_J_per_m2": 4.29, "shortest_distance_across_A": 2.13, "contact_potential_eV": 0.45}, "standard_errors": {}, "definitions": {"work_of_separation_J_per_m2": "The energy to part the interface into two relaxed slabs, with the film still strained.", "shortest_distance_across_A": "The shortest distance between an atom of the substrate and one of the film.", "contact_potential_eV": "The film's work function less the substrate's, on the bare faces that join."}, "search": ["the learned potential PET-MAD, with D3's dispersion, relaxed 32 placings of 2 pairs of endings, and has a work of separation of 4.79 J/m² for this one", "TiSi ends, before relaxing and in one cell of its face, in Si, Ti at 0.4 Å, Ti at 0.9 Å, Si₂ at 1.4 Å (the cut goes through a plane of Si₂, and leaves it partly filled, with Si)", "Co₂Si ends, before relaxing and in one cell of its face, in CoSi, Co at 1.1 Å, Co at 1.5 Å, CoSi at 2.4 Å"], "other_endings": ["in the same DFT with TiSi ending in Ti, Si₂ at 0.6 Å, Ti at 1.1 Å, Ti at 1.6 Å, which ranks 0.13 J/m² behind: contact potential +0.72 eV and work of separation 4.10 J/m², with a bare work function of 4.10 eV for TiSi and Co–Si nearest across (its joined cell's furthest atom, of Co, moved 0.83 Å)"], "bonding": "shortest distance across 2.13 Å (Co–Si, the film's atom first); contacts within 1.17 times their covalent radii and 0.7 Å of both atoms' shortest: Co–Si 18.9 per nm² at 2.13–2.70 Å, Si–Ti 13.5 per nm² at 2.34–2.98 Å, Co–Ti 16.2 per nm² at 2.45–3.03 Å", "structure": {"cell_A": [[4.988, 0.0, 0.0], [0.0, 7.443, 0.0], [0.0, 0.0, 40.32]], "symbols": "Si Ti Ti Si Si Ti Ti Si Si Ti Ti Si Si Ti Ti Si Si Ti Ti Si Si Ti Ti Si Si Ti Ti Si Si Ti Ti Si Co Si Co Co Si Co Co Si Co Co Si Co Co Si Co Co Si Co Co Si Co Co Si Co Co Si Co Co Si Co Co Si Co Co Si Co Co Si Co Co Si Co Co Si Co Co Si Co", "substrate_atoms": 32, "positions_from_the_learned_potential_A": [[1.84, 0.61, 7.41], [4.35, 0.01, 8.02], [0.6, 2.75, 8.52], [3.13, 2.14, 8.61], [0.63, 5.26, 8.88], [3.09, 4.51, 9.53], [1.85, 7.36, 9.93], [4.27, 6.59, 10.35], [1.82, 2.37, 10.66], [4.36, 1.62, 11.03], [0.65, 4.51, 11.47], [3.23, 3.75, 11.94], [0.73, 6.96, 12.21], [3.13, 6.2, 12.63], [1.85, 1.63, 13.08], [4.27, 0.88, 13.5], [1.77, 4.1, 13.77], [4.35, 3.35, 14.19], [0.63, 6.23, 14.6], [3.24, 5.48, 15.02], [0.72, 1.24, 15.37], [3.14, 0.5, 15.77], [1.85, 3.37, 16.28], [4.29, 2.59, 16.7], [1.77, 5.89, 16.77], [4.36, 5.05, 17.27], [0.65, 0.47, 17.87], [3.15, 7.27, 18.24], [0.62, 2.92, 18.74], [3.08, 2.25, 18.96], [1.94, 5.19, 19.05], [4.53, 5.95, 19.6], [2.37, 2.1, 32.91], [4.75, 2.1, 32.77], [1.1, 3.96, 32.06], [3.64, 3.96, 31.68], [2.47, 2.1, 30.77], [0.1, 2.1, 30.53], [1.78, 3.96, 29.7], [4.44, 3.96, 29.45], [3.28, 2.1, 28.64], [0.79, 2.1, 28.18], [1.99, 3.96, 27.43], [4.3, 3.95, 27.18], [2.6, 2.1, 26.27], [4.91, 2.1, 26.01], [1.11, 3.96, 25.29], [3.63, 3.96, 24.79], [2.41, 2.08, 24.04], [0.12, 2.1, 23.74], [1.8, 3.98, 23.0], [4.47, 3.96, 22.58], [3.28, 2.09, 21.84], [0.79, 2.05, 21.33], [2.11, 3.79, 20.91], [4.34, 3.92, 20.27], [2.37, 5.82, 32.91], [4.75, 5.82, 32.77], [1.1, 0.24, 32.06], [3.64, 0.24, 31.68], [2.47, 5.82, 30.77], [0.1, 5.82, 30.53], [1.78, 0.24, 29.7], [4.44, 0.24, 29.45], [3.28, 5.82, 28.64], [0.79, 5.82, 28.18], [1.99, 0.24, 27.43], [4.3, 0.23, 27.18], [2.6, 5.82, 26.27], [4.91, 5.82, 26.01], [1.13, 0.24, 25.25], [3.63, 0.25, 24.78], [2.46, 5.85, 24.01], [0.1, 5.82, 23.75], [1.83, 0.23, 22.85], [4.5, 0.23, 22.6], [3.28, 5.85, 21.69], [0.84, 5.82, 21.4], [1.98, 0.22, 20.57], [4.27, 0.51, 20.28]], "relaxed_positions_A": [[1.84, 0.61, 7.41], [4.35, 0.01, 8.02], [0.6, 2.75, 8.52], [3.13, 2.14, 8.61], [0.63, 5.26, 8.88], [3.09, 4.51, 9.53], [1.85, 7.36, 9.93], [4.27, 6.59, 10.35], [1.82, 2.37, 10.66], [4.36, 1.62, 11.03], [0.65, 4.51, 11.47], [3.23, 3.75, 11.94], [0.73, 6.96, 12.21], [3.13, 6.2, 12.63], [1.85, 1.63, 13.08], [4.27, 0.88, 13.5], [1.77, 4.1, 13.77], [4.35, 3.35, 14.19], [0.63, 6.24, 14.62], [3.22, 5.49, 15.04], [0.73, 1.27, 15.39], [3.16, 0.52, 15.78], [1.85, 3.42, 16.31], [4.29, 2.62, 16.73], [1.78, 5.93, 16.8], [4.36, 5.09, 17.27], [0.65, 0.51, 17.91], [3.17, 7.3, 18.26], [0.64, 2.94, 18.77], [3.08, 2.27, 19.02], [1.95, 5.19, 19.08], [4.54, 5.95, 19.61], [2.38, 2.1, 32.96], [4.76, 2.1, 32.82], [1.1, 3.96, 32.11], [3.65, 3.96, 31.73], [2.48, 2.1, 30.82], [0.11, 2.1, 30.58], [1.78, 3.96, 29.75], [4.45, 3.96, 29.5], [3.29, 2.1, 28.69], [0.8, 2.1, 28.23], [2.0, 3.96, 27.48], [4.3, 3.96, 27.23], [2.61, 2.1, 26.32], [4.92, 2.1, 26.06], [1.13, 3.96, 25.34], [3.65, 3.96, 24.83], [2.42, 2.08, 24.08], [0.12, 2.1, 23.77], [1.81, 3.98, 23.05], [4.48, 3.96, 22.61], [3.26, 2.09, 21.88], [0.78, 2.04, 21.31], [2.12, 3.8, 20.96], [4.35, 3.92, 20.31], [2.38, 5.82, 32.96], [4.76, 5.82, 32.82], [1.1, 0.24, 32.11], [3.65, 0.24, 31.73], [2.48, 5.82, 30.82], [0.11, 5.82, 30.58], [1.78, 0.24, 29.75], [4.45, 0.24, 29.5], [3.29, 5.82, 28.69], [0.8, 5.82, 28.23], [2.0, 0.24, 27.48], [4.3, 0.23, 27.23], [2.61, 5.82, 26.32], [4.92, 5.82, 26.06], [1.15, 0.24, 25.29], [3.65, 0.24, 24.82], [2.46, 5.85, 24.05], [0.11, 5.82, 23.8], [1.83, 0.23, 22.88], [4.49, 0.22, 22.62], [3.27, 5.84, 21.73], [0.84, 5.81, 21.42], [1.96, 0.23, 20.57], [4.23, 0.48, 20.33]], "largest_force_eV_per_A": 0.016}, "notes_on_the_results": {"warnings": ["The joined cell has rearranged, moving an atom of Si in TiSi by 1.6 Å, and another search could end elsewhere.", "Co₂Si relaxed to a volume 6% under that of the measured structure from which it started."]}, "run_times": ["structure search with the learned potential PET-MAD and D3 (80 atoms): 207 s on 16 vCPUs (AMD EPYC).", "r²SCAN+rVV10 relaxation of a slab in our DFT code, 5 runs (32 to 80 atoms): 40 to 530 s each on 16 vCPUs (Intel Xeon).", "r²SCAN+rVV10 single point of a slab in our DFT code, 5 runs (32 to 80 atoms): 34 to 173 s each on 16 vCPUs (Intel Xeon)."]}